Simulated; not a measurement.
{"property": "capture of carriers at a defect's level", "host": "bixbyite In₂O₃", "formula": "In2O3", "space_group": "Ia-3", "defect": "Hf on a site of In next to a vacancy of O", "symbol": "Hf_In–v_O", "level": "(+2/+1)", "lies_on": "site 2 of In's 2 kinds (6 O at a mean 2.19 Å in the crystal)", "series": ["Capture at the levels of Hf_In–v_O in bixbyite In₂O₃", "Capture at the (+2/+1) level of Hf_In in bixbyite In₂O₃, alone and with a neighbouring defect", "Capture at the (+2/+1) level of v_O in bixbyite In₂O₃, alone and with a neighbouring defect"], "method": "Every value is calculated by DFT, and not measured, in our plane-wave PAW DFT code. Each is under its method's name: the screened hybrid HSE06; DD-r²SCAN, which is r²SCAN with a share of 1/ε∞ = 0.232 of unscreened exact exchange; the middle-range hybrid HISS; or plain r²SCAN, whose gap is too narrow. The cell has 160 sites, on r²SCAN's lattice, with one mean-value k-point and smooth cutoffs centred on 510 eV (HSE06 and HISS) and 540 eV (DD-r²SCAN and r²SCAN). Each charge's start came from a search of many sites, shapes and spins in r²SCAN and HSE06, on an earlier build. HSE06 relaxed those starts. To find two states that a downhill path joins, one charge's structure is then given the other charge and relaxed. Each method relaxed both states at those spins, and followed each along the line through the minima, with closed shells kept unpolarised. Lower electronic states were searched for at both minima's structures, and not at the other points. The points take a looser SCF tolerance than the default, which moved a test's energy by under 0.2 meV. Where the carrier leaves its orbital on the defect, the difference of the two curves is extended as a straight line. Levels have Kumagai and Oba's correction (Phys. Rev. B 89, 195205), and count from that method's own band edges. The ions beyond the cell are added, as a second vibration that a point charge displaces, to the relaxation energies, Huang–Rhys factors, light, barriers and cross-sections. Cross-sections follow Alkauskas, Yan and Van de Walle (Phys. Rev. B 90, 075202), on each method's anharmonic curves. All take HSE06's electron–phonon coupling with the bands within 26 meV of the edge, uncorrected for the cell's charge, and a point charge's Sommerfeld factor at HSE06's harmonic mean mass. That analysis is by our own code. There is no spin–orbit coupling, dispersion term, vibrational entropy or narrowing of the gap by vibrations.", "lab_check": {"result": "This kind missed most of the marks that were set before it was compared with measurements. Only its levels passed. The figures are HSE06's, mostly for Si, Ge and GaN, and no gate oxide or silicon nitride was checked.", "levels": "Passed in HSE06 and DD-r²SCAN, and missed in the other two. 55 of 57 were found, and missed by 0.13 eV on average (10% of the gap), and by up to 0.67. DD-r²SCAN's missed by 0.13, HISS's by 0.18 and r²SCAN's by 0.28. Differences within a host missed by 0.14 eV, which is 90% of their mean size, though those over 0.2 eV had the right sign in 93% of pairs. The only three in oxides (Ga₂O₃ and ZnO) were all about 0.4 eV too shallow (34 to 71% of their depth). HSE06's gaps of GaN and AlN are 8% too narrow, and the other hybrids' 5 to 16% too wide. Oxides' gaps may be further off.", "relaxation_energies": "Missed. 20 were too large by 0.17 eV on average (53% of the measured mean), as an offset and not a factor, and the other hybrids' were larger still. In GaN about 0.07 eV of that comes from how the measured ones are defined. Changes within a host were good to 28%, and those over 0.1 eV had the right sign in 96% of pairs. Ten phonon energies were 37% too low, largely as they leave out the ions beyond the cell.", "light": "Missed. All 16 energies were too low, by 0.45 eV on average (17%; DD-r²SCAN's missed by 12% and HISS's by 11%) and by up to 1.3 in ZnO, though changes over 0.2 eV within a host all had the right sign. Ten widths in GaN were within 11% on average, but their order was unreliable.", "cross_sections": "Missed badly. 30 of 44 got a value. The 16 that release under three times their relaxation energy were off by a median factor of 10, and by up to 10⁵. The other 14 were off by a median factor of about 6,000, and by up to 10¹⁰ or more, nearly all too low, as were all 7 at attractive centres.", "barriers": "Missed. The cross-sections' own had a value for only 11, which missed by 0.02 eV on average, or as much as their size. Of the 16 classical barriers on the curves, 8 were under 0.1 eV, and the rest were 0.12 to 2.3 eV. So a high barrier or a small cross-section here doesn't show that the real capture is slow."}, "known_error": "A random sample, of 69 levels of 25 defects, was repeated in HSE06 in a cell about twice as large, at one k-point. In gaps over 2 eV the levels moved by 0.3% of the gap on average, the relaxation energies by 1.5% of their mean and the barriers by 5% of theirs. In narrower gaps those were 1.3%, 7% and 27%, the last mostly in a few cases. Cross-sections typically moved under twofold, but at worst by over 10⁵ (in Ge). By the later, fuller set of those repeats, about one in nine distances between the minima, and one in seven Huang–Rhys factors, moved by 10% or more. Searching 26 crossings in all coordinates changed their barriers by about 20% of their mean, and lowered 5 by over 0.1 eV. In a small cell, VASP's HSE06 repeated 172 sums of the two relaxation energies to 0.3% of their mean in the wider gaps, and to 0.5% in the narrower. In one more it ended in another electronic state, and was 55% higher. A barrier that rests on an extended curve is rough. Searching 61 defects again, with three times the random moves, found a lower state at 7 of their 183 stable charges (4%).", "definitions": "Q is the mass-weighted distance along the straight line from the higher charge's minimum (x = 0) to the lower's (x = 1). A charge's relaxation energy is its energy at the other's structure above its own minimum. Its phonon energy is from the cell's curvature along Q about that minimum, and its Huang–Rhys factor counts the phonons in its relaxation. A barrier on the curves is the least classical energy at which the two states meet, with the carrier at its band's edge. Tunnelling or a crossing off the line can make a real activation energy far lower, and a repulsive centre's field adds to it. Marcus's is (released − λ)²/4λ, for the mean relaxation energy λ, where the two are within twofold. A capture is inverted if it releases more than the final charge's relaxation energy. Light's energies are vertical ones, between the level and that band's edge. They're given where they lie in the gap and both charges keep the carrier on the defect, and don't show that it glows. A width is at half height, for a Gaussian. It takes one vibration along the line for all those in the cell, and so is narrower than they would give wherever soft and stiff ones both take part. A cross-section is for direct capture by many phonons alone, into one final structure, and is the coefficient over √(3kT/m), with the density-of-states mass. It leaves out capture through excited or hydrogen-like states, other vibrations, Auger capture and light, so a real one can be far larger. The carrier is taken to be in its band, though many oxides trap holes by themselves. A host's atom between the sites, with an empty site beside it, has sometimes just swung aside by about 1 Å, with its bonds whole. A small v is a vacancy.", "notes_with_values_in_HSE06_unless_they_name_another_method": ["In this host HSE06 traps a hole with no defect, about 0.12 eV from its band's edge. So a defect binds one only by as much as its level is deeper than that."], "band_gap_eV": {"HSE06": 2.6, "DD-r²SCAN": 3.52, "HISS": 3.55, "r²SCAN": 1.67}, "level_above_valence_band_eV": {"HSE06": 2.37, "DD-r²SCAN": 2.92, "HISS": 3.0, "r²SCAN": 1.61}, "distance_between_the_minima_u½Å": {"HSE06": 3.9, "DD-r²SCAN": 3.69, "HISS": 3.89, "r²SCAN": 3.56}, "longest_move_of_an_atom_Å": {"HSE06": 0.23, "DD-r²SCAN": 0.23, "HISS": 0.25, "r²SCAN": 0.2}, "part_of_each_relaxation_energy_from_ions_beyond_the_cell_eV": 0.22, "states": [{"charge": 2, "net_spin_μB": 1, "structure_in_HSE06": "One Hf lies on a 6-fold site of In, with 5 O at 1.95 to 2.16 Å. A 4-fold site of O is empty, 2.37 Å from the Hf.", "relaxation_energy_eV": {"HSE06": 0.79, "DD-r²SCAN": 0.87, "HISS": 0.99, "r²SCAN": 0.6}, "phonon_energy_meV": {"HSE06": 13, "DD-r²SCAN": 18, "HISS": 19, "r²SCAN": 11}, "Huang_Rhys_factor": {"HSE06": 46.0, "DD-r²SCAN": 39.0, "HISS": 44.0, "r²SCAN": 39.0}}, {"charge": 1, "net_spin_μB": 0, "structure_in_HSE06": "One Hf lies on a 6-fold site of In, with 5 O at 1.98 to 2.16 Å. A 4-fold site of O is empty, 2.35 Å from the Hf.", "relaxation_is_a_rough_one_from_an_extended_curve_in": "HSE06, DD-r²SCAN, HISS and r²SCAN", "relaxation_energy_eV": {"HSE06": 0.57, "DD-r²SCAN": 0.56, "HISS": 0.66, "r²SCAN": 0.43}, "phonon_energy_meV": {"HSE06": 16, "DD-r²SCAN": 18, "HISS": 19, "r²SCAN": 13}, "Huang_Rhys_factor": {"HSE06": 25.0, "DD-r²SCAN": 22.0, "HISS": 26.0, "r²SCAN": 19.0}}], "electron_capture": {"reaction": "Hf_In–v_O(+2) + e⁻ → Hf_In–v_O(+1)", "centre": "attractive", "energy_released_eV": {"HSE06": 0.23, "DD-r²SCAN": 0.6, "HISS": 0.55, "r²SCAN": 0.06}, "barrier_rests_on_an_extended_curve_in": "HSE06, DD-r²SCAN, HISS and r²SCAN", "barrier_on_the_curves_eV": {"HSE06": 0.05, "DD-r²SCAN": 0.0, "HISS": 0.01, "r²SCAN": 0.08}, "Marcus's_barrier_eV": {"HSE06": 0.07, "DD-r²SCAN": 0.01, "HISS": 0.02, "r²SCAN": 0.1}, "absorbed_light_that_frees_the_carrier_eV": {"HSE06": 1.02, "DD-r²SCAN": 1.47, "HISS": 1.54, "r²SCAN": 0.66}, "doubts_on_the_cross_section": "A value over 2.0e-13 cm² passes what s-wave scattering allows at 300 K, so it only shows that the capture is very fast.", "direct_multiphonon_cross_section_at_300_K_cm²": {"HSE06": 1.1e-12, "DD-r²SCAN": 1.1e-11, "HISS": 8.6e-12, "r²SCAN": 2.9e-13}, "its_range_among_the_hybrids_in_decades": 1.0, "in_HSE06": {"coupling_eV_per_u½Å": 0.17, "coupling_taken_at": "Hf_In–v_O(+1)", "Sommerfeld_factor_at_300_K": 14.0, "coefficient_at_300_K_cm³_per_s": 2.7e-05, "cross_section_cm²": {"150 K": 1.3e-12, "450 K": 9.5e-13}, "its_activation_energy_near_300_K_eV": -0.01}}, "hole_capture": {"reaction": "Hf_In–v_O(+1) + h⁺ → Hf_In–v_O(+2)", "centre": "repulsive", "energy_released_eV": {"HSE06": 2.37, "DD-r²SCAN": 2.92, "HISS": 3.0, "r²SCAN": 1.61}, "Marcus's_barrier_eV": {"HSE06": 1.06, "DD-r²SCAN": 1.69, "HISS": 1.42, "r²SCAN": 0.58}, "emitted_light_eV": {"HSE06": 1.59, "DD-r²SCAN": 2.05, "HISS": 2.01, "r²SCAN": 1.0}, "its_width_at_0_K_eV": {"HSE06": 0.41, "DD-r²SCAN": 0.42, "HISS": 0.44, "r²SCAN": 0.38}, "doubts_on_the_cross_section": "In HSE06 the capture releases over three times its relaxation energy, where one vibration gives far too little, and other routes usually take over. The coupling along the line is very weak, as it is where symmetry forbids it, so other vibrations, or a band just past the edge, may carry the capture. A point charge overstates the repulsion of so heavy or weakly screened a carrier.", "direct_multiphonon_cross_section_at_300_K_cm²": {"HSE06": "under 1e-24", "DD-r²SCAN": "under 1e-24", "HISS": "under 1e-24", "r²SCAN": "under 1e-24"}, "in_HSE06": {"coupling_eV_per_u½Å": 0.0019, "coupling_taken_at": "Hf_In–v_O(+1)", "Sommerfeld_factor_at_300_K": 3.1e-06}}, "agreement_between_methods": {"the_level_lies": {"in the gap's upper half": "HSE06, DD-r²SCAN, HISS and r²SCAN"}, "the_lower_barrier_on_the_curves_is": {"the electron's": "HSE06, DD-r²SCAN, HISS and r²SCAN"}, "the_electron's_capture_is": {"not inverted": "HSE06, HISS and r²SCAN", "inverted": "DD-r²SCAN"}, "the_hole's_capture_is": {"inverted": "HSE06, DD-r²SCAN, HISS and r²SCAN"}, "range_of_λ_among_the_hybrids_as_percent_of_its_mean": 20}, "atoms_in_HSE06": {"orbital_that_takes_the_carrier": "By Löwdin's projections at x = 0.5 and one k-point, which can make like atoms differ, it has 16% on In1 (mostly p), 10% on In2 (mostly p) and 7% on In3 (mostly p), and 15% on the half of the atoms that is furthest from the defect.", "bonds_and_near_distances_that_change_most_Å_from_+2_to_+1": ["In2–In1 3.982 → 3.604", "In3–In1 4.079 → 3.749", "In2–In3 3.578 → 3.397", "In1–O8 2.157 → 2.282", "O2–In1 2.209 → 2.328", "In4–O2 2.380 → 2.276", "In6–O7 2.304 → 2.219", "In2–O9 2.110 → 2.184", "O2–In5 2.277 → 2.211"], "shortest_distances_between_a_vacancy's_neighbours_Å": ["In–Hf 3.57 → 3.39 (3.37 in the perfect crystal)", "In–In 3.58 → 3.40 (3.36 in the perfect crystal)", "In–Hf 3.54 → 3.45 (3.36 in the perfect crystal)", "In–Hf 3.63 → 3.52 (3.37 in the perfect crystal)", "In–In 3.98 → 3.60 (3.84 in the perfect crystal)", "In–In 4.08 → 3.75 (3.86 in the perfect crystal)"], "columns": "atom | place at x = 0, in Å from the defect's middle | move to x = 1, in Å | moments at x = 0 and 1, in μB | Bader charges likewise", "nearest_atoms": ["Hf1 | 0.66 0.76 -0.63 | -0.03 -0.02 -0.01 | 0.07 0.00 | 2.66 2.65", "O1 | 2.11 1.61 -1.62 | -0.01 0.00 -0.01 | 0.00 0.00 | -1.33 -1.34", "O2 | -0.14 -0.64 -1.88 | 0.04 0.06 -0.14 | 0.04 0.00 | -1.35 -1.36", "O3 | 1.92 -0.32 0.55 | 0.06 0.03 -0.04 | 0.02 0.00 | -1.36 -1.36", "O4 | -0.15 1.84 0.92 | 0.02 0.04 -0.02 | 0.02 0.00 | -1.35 -1.36", "O5 | -0.60 2.10 -1.76 | 0.00 0.01 0.00 | 0.00 0.00 | -1.35 -1.36", "In1 | -1.67 -1.92 -0.95 | 0.07 0.11 0.19 | 0.15 0.00 | 1.72 1.36", "In2 | -1.68 0.72 2.03 | 0.01 -0.12 -0.11 | 0.12 0.00 | 1.79 1.66", "In3 | 1.03 -1.61 2.09 | -0.10 0.03 -0.09 | 0.08 0.00 | 1.85 1.77", "O6 | -0.27 -0.32 3.27 | -0.02 0.00 0.05 | 0.03 0.00 | -1.30 -1.30", "O7 | -2.54 -2.93 0.65 | -0.07 -0.08 0.03 | 0.04 0.00 | -1.31 -1.31", "In4 | -1.66 0.71 -3.12 | 0.02 -0.02 -0.01 | 0.01 0.00 | 1.97 1.97", "In5 | 0.93 -2.24 -3.10 | -0.01 0.02 0.00 | 0.01 0.00 | 1.97 1.97", "O8 | -3.05 -3.07 -2.14 | 0.04 0.04 0.06 | 0.00 0.00 | -1.31 -1.31", "O9 | -2.61 2.11 3.32 | 0.04 -0.06 -0.04 | 0.00 0.00 | -1.31 -1.31", "In6 | -3.82 -4.42 -0.56 | 0.01 0.02 0.01 | 0.01 0.00 | 1.97 1.97"]}, "curves_in_HSE06": {"columns": "x | Q in u½Å | the cell's energy in eV above its own minimum, of Hf_In–v_O(+2) | of Hf_In–v_O(+1). Brackets mark a point that the curve leaves out, as one charge's electrons are changing their state there or before it, and a dash one that wasn't obtained.", "points": ["-2.43 | -9.49 | 2.669 | –", "-1.85 | -7.22 | 1.259 | (1.614)", "-0.56 | -2.20 | 0.060 | (0.335)", "0.00 | 0.00 | 0.000 | (0.201)", "0.25 | 0.98 | 0.025 | (0.141)", "0.50 | 1.95 | 0.117 | 0.078", "0.75 | 2.93 | 0.293 | 0.024", "1.00 | 3.90 | 0.563 | 0.000", "1.64 | 6.38 | 1.697 | 0.244", "1.97 | 7.68 | 2.543 | 0.623", "2.39 | 9.34 | (3.844) | 1.416", "2.83 | 11.04 | (5.240) | 2.615"]}, "host_crystal": {"primitive_cell_Å": ["5.0785 5.0785 5.0785", "5.0785 -5.0785 -5.0785", "-5.0785 5.0785 -5.0785"], "supercell_matrix": [[-1, 1, 0], [-1, -1, -2], [-1, -2, -1]], "nearest_image_Å": 14.4, "means_over_directions_in_r²SCAN": {"optical_permittivity": 4.31, "static_permittivity": 10.5, "mean_longitudinal_optical_phonon_meV": 70}, "masses_of_one_band_and_valley_in_HSE06": {"electron": {"density_of_states": 0.22, "harmonic_mean": 0.22}, "hole": {"density_of_states": 5.0, "harmonic_mean": 4.4}}}, "notes_on_the_results": {"notes_with_values_in_HSE06_unless_they_name_another_method": ["In the search for starts this pair at +2 and +1 lay above its separated parts at every Fermi level, so there it isn't bound, and would last only while they can't move."]}, "run_times": ["HSE06 relaxation and search for lower electronic states in our DFT code, 3 runs (159 atoms): 27 to 30 s each on one H100.", "HSE06 in our DFT code: both charges' relaxations, the points of both curves, and the searches for lower electronic states (159 atoms): 181 s on one H100.", "HSE06 relaxation of the perfect supercell, and band edges in the primitive cell, in our DFT code (160 atoms): 18 s on one H200.", "HSE06 electron–phonon couplings with the band edges in our DFT code (159 atoms): 231 s on one H100.", "DD-r²SCAN in our DFT code: both charges' relaxations, the points of both curves, and the searches for lower electronic states (159 atoms): 251 s on one H100.", "DD-r²SCAN relaxation of the perfect supercell, and band edges in the primitive cell, in our DFT code (160 atoms): 17 s on one H100.", "HISS in our DFT code: both charges' relaxations, the points of both curves, and the searches for lower electronic states (159 atoms): 285 s on one H100.", "HISS relaxation of the perfect supercell, and band edges in the primitive cell, in our DFT code (160 atoms): 38 s on one H200.", "r²SCAN in our DFT code: both charges' relaxations, the points of both curves, and the searches for lower electronic states (159 atoms): 1,056 s on 32 vCPUs (Intel Xeon 6975P-C).", "r²SCAN relaxation of the perfect supercell, and band edges in the primitive cell, in our DFT code (160 atoms): 28 s on 32 vCPUs (AMD EPYC)."]}